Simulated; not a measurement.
{"formula": "C14H42CdN4O16", "space_group": "C2", "property": "band gap", "method": {"name": "HSE06, without phonons or spin–orbit coupling, but for the values that name the coupling", "program": "dft"}, "notes": ["HSE06's band edges were sought on its k-mesh, at points where the ground state's bands lie at or near their edges, and where its own levels pointed to a narrower gap. So a place that symmetry doesn't fix is usually taken from those bands, and is only rough.", "Coordinates of k are in the reciprocal axes of the conventional cell."], "values": {"band_gap_eV": 6.22, "gap_type": "indirect", "valence_top_at": "zone-boundary point k = (1, 0, 0)", "conduction_bottom_at": "Γ", "least_direct_gap_eV": 6.39, "least_direct_gap_at": "near k = (0.19, 0, −0.04)", "band_gap_with_spin_orbit_eV": 6.22}, "structure": {"cell": {"a": 14.964, "b": 10.366, "c": 7.905, "beta": 97.14}, "sites": [["N", "4c", 0.0062, 0.0058, 0.2784], ["N", "4c", 0.2186, 0.1218, 0.7885], ["H", "4c", 0.0048, 0.2443, 0.1366], ["H", "4c", 0.0078, 0.93, 0.6471], ["H", "4c", 0.0459, 0.2564, 0.3551], ["H", "4c", 0.0622, 0.319, 0.7208], ["H", "4c", 0.0651, 0.6496, 0.8102], ["H", "4c", 0.0707, 0.0342, 0.3142], ["H", "4c", 0.0804, 0.1105, 0.5781], ["H", "4c", 0.0625, 0.5353, 0.3059], ["H", "4c", 0.0963, 0.5374, 0.6965], ["H", "4c", 0.0792, 0.5011, 0.046], ["H", "4c", 0.0858, 0.7352, 0.5846], ["H", "4c", 0.1207, 0.802, 0.4294], ["H", "4c", 0.1541, 0.2889, 0.1315], ["H", "4c", 0.1777, 0.4365, 0.5112], ["H", "4c", 0.2039, 0.3684, 0.9673], ["H", "4c", 0.2225, 0.1438, 0.6627], ["H", "4c", 0.2194, 0.603, 0.966], ["H", "4c", 0.2621, 0.2361, 0.4169], ["H", "4c", 0.2404, 0.3857, 0.6761], ["H", "4c", 0.2422, 0.0924, 0.3963], ["H", "4c", 0.2578, 0.3705, 0.1795], ["Cd", "2a", 0, 0.9348, 0], ["C", "4c", 0.0147, 0.2411, 0.7348], ["C", "4c", 0.0574, 0.1112, 0.704], ["C", "4c", 0.1391, 0.0935, 0.8377], ["C", "4c", 0.1427, 0.4963, 0.1321], ["C", "4c", 0.1453, 0.7383, 0.096], ["C", "4c", 0.1924, 0.3731, 0.1008], ["C", "4c", 0.1999, 0.6151, 0.0938], ["O", "4c", 0.047, 0.5974, 0.7064], ["O", "4c", 0.0891, 0.7575, 0.9648], ["O", "4c", 0.1147, 0.8139, 0.55], ["O", "4c", 0.1235, 0.5003, 0.304], ["O", "4c", 0.1297, 0.0604, 0.9856], ["O", "4c", 0.1554, 0.8119, 0.2225], ["O", "4c", 0.195, 0.4495, 0.6334], ["O", "4c", 0.2155, 0.1729, 0.4318]], "relaxed_in": "r²SCAN+rVV10", "starting_structure": "a measured one from the Crystallography Open Database"}, "ground_state": {"method": "r²SCAN+rVV10", "program": "dft", "energy_above_hull_meV_per_atom": 79, "band_gap_eV": 5.05, "magnetic_order": "none"}, "notes_on_the_results": {"notes": ["Spin–orbit coupling doesn't change the gap in r²SCAN on this structure, and so is taken not to change HSE06's.", "The remaining notes are on the crystal's structure and ground state.", "Its volume ends 5% smaller than in the measured structure from which it began. The calculation leaves out thermal and zero-point expansion."], "on_the_method": {"known_error": "In our tests on 19 crystals other than halides to which it gave over 6 eV, HSE06 missed the measured gap, mostly an edge of absorption, by 0.65 eV on average, and was usually too narrow."}}, "run_times": {"this_property": ["HSE06 single point with band energies (77 atoms, 8 k-points, bands at 3 k-points): 48 s on 16 vCPUs (AMD EPYC).", "r²SCAN single point, 2 runs (77 atoms): 12 s (18 k-points) and 34 s (64 k-points) on 16 vCPUs (AMD EPYC).", "r²SCAN single point with band energies, 3 runs (77 atoms, 18 k-points): from 24 s (bands at 15 k-points) to 52 s (bands at 58 k-points) on 16 vCPUs (AMD EPYC), summing to 1.8 min.", "r²SCAN+SOC single point with band energies (77 atoms, 18 k-points, with a search for the band edges over many further k-points): 2.9 min on 16 vCPUs (AMD EPYC).", "Together these used 99 vCPU-minutes.", "Of these, the runs added for a study of the band edges with spin–orbit coupling (methods run: r²SCAN, r²SCAN+SOC) used 87 vCPU-minutes.", "A calculation may also rest on runs that weren't added for it."]}}